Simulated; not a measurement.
{"formula": "SrRhCu3", "space_group": "Cmcm", "property": "plasma frequency and Fermi velocity", "method": {"name": "r²SCAN", "program": "The DFT code and BoltzTraP2 26.3.1", "known_error": "In our tests on 28 metals, its plasma frequencies missed the measured ones by 13% in the median and were mostly too high, most of all in the magnets Fe and FeSn, at 1.7 and 2.6 times the measured."}, "notes": ["BoltzTraP2 interpolated the bands from 1866 irreducible k-points. The sums over the Fermi surface are at 300 K, without spin–orbit coupling. The plasma frequency is Drude's, unscreened. All electrons are taken to have one mean free path λ, which isn't calculated. Correlations that make electrons heavier are left out.", "These are the figures of the magnetic order that is given, and can change much with that order."], "caution": "The crystal's structure or ground state is in some doubt; see the notes after the results.", "structure": {"cell": {"a": 5.665, "b": 11.975, "c": 5.02}, "sites": [["Sr", "4c", 0, 0.3977, 0.25], ["Rh", "4a", 0, 0, 0], ["Cu", "4c", 0, 0.8089, 0.25], ["Cu", "8g", 0.2147, 0.1583, 0.25]], "relaxed_in": "r²SCAN", "starting_structure": "a calculated one from the Alexandria database"}, "values": {"plasma_frequency_eV": 3.53, "rms_fermi_velocity_1e5_m_per_s": 4.3, "resistivity_times_mean_free_path_1e-16_ohm_m2": 18.5, "lowest_plasma_frequency_eV": 2.89, "highest_plasma_frequency_eV": 4.39, "resistivity_times_mean_free_path_along_best_axis_1e-16_ohm_m2": 12.1, "resistivity_times_mean_free_path_along_worst_axis_1e-16_ohm_m2": 26.5}, "ground_state": {"method": "r²SCAN", "program": "dft", "energy_above_hull_meV_per_atom": 138, "magnetic_order": "antiferromagnetic"}, "notes_on_the_results": {"notes": ["The plasma frequency is 4.39 eV along c, 3.13 along b and 2.89 along a, with a root mean square of 3.53. On their own k-mesh, these sums have 0.44 states per eV and atom at the Fermi level.", "The resistivity times λ is 12.1 × 10⁻¹⁶ Ω m² along c, 23.8 along b and 26.5 along a, with a harmonic mean of 18.5.", "The remaining notes are on the crystal's structure and ground state.", "DFT often gives a metal weak moments that the real one lacks, so this one's may not be real.", "The ground state leaves out spin–orbit coupling, which is strong on Rh, and can change or remove the moments, and with them the order and any gap."]}, "run_times": {"this_property": ["r²SCAN single point with band energies, 24 runs (20 atoms, 252 k-points, spin-polarised): from 39 s (bands at 48 k-points) to 3.4 min (bands at 233 k-points) on 16 vCPUs (Intel Xeon), summing to 52 min.", "BoltzTraP2, band interpolation and Boltzmann transport, 5 runs (20 atoms, 20 bands): from 5 s (294 irreducible k-points) to 22 s (1,866 irreducible k-points) on 4 vCPUs (AMD EPYC), summing to 46 s.", "Together these used 14 vCPU-hours."]}}